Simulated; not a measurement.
{"formula": "Mo2FeCo3", "space_group": "P6_3/mmc", "property": "magnetic moments under pressure", "method": {"name": "r²SCAN, from cells of slightly less and more volume with the shape and atoms relaxed, at 0 K", "program": "dft", "known_error": "In our tests of r²SCAN on three strongly magnetic metals, the net moment's fall with pressure was within 12% of the measured one in two of them, but three times too small in YFe₂, and in 29 crystals whose d ln m/d ln V was 1 or more, another meta-GGA found no magnetic order in half, and typically differed by a factor of two in the rest."}, "notes": ["The remaining notes are on the crystal's structure and ground state.", "r²SCAN puts the magnetic metals Cr, Fe and Co too low in energy beside many of their compounds, so one that has been made can seem unstable, most of all where that element is among its competing phases.", "r²SCAN can give a metal moments that are too large, or that the real one lacks, and can choose the wrong order."], "structure": {"cell": {"a": 4.764, "c": 7.593}, "sites": [["Mo", "4f", "1/3", "2/3", 0.0561], ["Fe", "2a", 0, 0, 0], ["Co", "6h", 0.8292, 0.6584, 0.25]], "relaxed_in": "r²SCAN", "starting_structure": "a calculated one from the Alexandria database"}, "values": {"log_moment_slope_with_log_volume": 1.12, "hydrostatic_bulk_modulus_GPa": 223}, "ground_state": {"method": "r²SCAN", "program": "dft", "energy_above_hull_meV_per_atom": 147, "magnetic_order": "ferromagnetic"}, "notes_on_the_results": {"notes": ["With 2% less and more volume (steps of 0.02 in ln V), and the shape and atoms relaxed, in the same magnetic order, the pressure changes by +4.67 and −4.25 GPa, which is a bulk modulus of 223 GPa. Each 1% of volume changes a by 0.34% and c by 0.32%.", "The integral of the spin density's size, which is 1.53 μB per atom, changes by −2.26% when squeezed and by +2.20% when stretched, so d ln m/d ln V is 1.12. The net moment changes by −0.182 and +0.180 μB per formula unit."]}, "run_times": {"this_property": ["r²SCAN relaxation in a fixed cell, 5 runs (12 atoms, 847 k-points, spin-polarised): from 18 s (1 step) to 53 s (3 steps) on 16 vCPUs, summing to 2.9 min."]}}